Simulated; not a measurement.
{"formula": "Rb2Ca2USe6", "space_group": "C2/m", "property": "effective masses", "method": {"name": "r²SCAN+rVV10 without spin–orbit coupling or phonons, as the bare bands' conductivity masses, averaged over each edge's carriers at 300 K", "program": "The DFT code and BoltzTraP2 26.3.1"}, "notes": ["A carrier's mass is the harmonic mean over directions.", "The distance to the next band is the least at one k-point, among the states within 0.1 eV of the edge.", "A density-of-states mass gives the effective density of states at 300 K, and can lie under the conductivity mass where a band isn't parabolic.", "Values are capped at 50 mₑ. A heavier mass is only rough, and the interpolation's noise can make it far too light.", "In reality an actinide's 5f bands are much changed by spin–orbit coupling and by correlation, which are left out, so the figures for any edge that is made of them are only a rough guide.", "Coordinates of k are in the reciprocal axes of the conventional cell.", "The remaining notes are on the crystal's structure and ground state.", "With spin–orbit coupling a gap in r²SCAN+rVV10 is usually too narrow, so it needn't be nearer the real one than the gap without."], "caution": "Some of these results are doubtful; see the notes after them.", "structure": {"cell": {"a": 7.244, "b": 12.42, "c": 8.374, "beta": 107.64}, "sites": [["Rb", "4g", 0, 0.1748, 0], ["Ca", "4h", 0, 0.3336, 0.5], ["U", "2c", 0, 0, 0.5], ["Se", "4i", 0.2383, 0, 0.3067], ["Se", "8j", 0.2226, 0.1533, 0.6948]], "relaxed_in": "r²SCAN+rVV10", "starting_structure": "a calculated one from the Alexandria database"}, "values": {"electron_mass_mₑ": "over 50", "electron_masses_by_direction_mₑ": {"along a": "over 50", "along b": "over 50", "normal to the ab plane": "over 50"}, "electron_density_of_states_mass_mₑ": 31, "effective_density_of_conduction_states_at_300_K_per_cm3": 4.3e+21, "conduction_bottom_at": "zone-boundary point k = (0.5, 0.5, −0.5)", "distance_to_the_next_conduction_band_eV": 0.27, "hole_mass_mₑ": 2.6, "hole_masses_by_direction_mₑ": {"along b": 2.0, "at 10° from the normal to the bc plane": 2.3, "at 10° from c": 4.3}, "hole_density_of_states_mass_mₑ": 3.1, "effective_density_of_valence_states_at_300_K_per_cm3": 1.4e+20, "valence_top_at": "zone-boundary point k = (0, 1, 0)", "distance_to_the_next_valence_band_eV": 0.14}, "ground_state": {"method": "r²SCAN+rVV10", "program": "dft", "energy_above_hull_meV_per_atom": 68, "magnetic_order": "none"}, "notes_on_the_results": {"notes": ["The conduction band comes within 0.02 eV of its bottom at the zone-boundary point k = (0, 1, 0) too.", "Electrons, whose edge lies at the zone-boundary point k = (0.5, 0.5, −0.5): 320 mₑ along a, 400 along b and 11000 normal to the ab plane, with a harmonic mean of 530. Their band comes within 0.02 eV of that edge at the zone-boundary point k = (0, 1, 0), where the gap counts as direct. Their density-of-states mass, with all bands and valleys, is 30.7 mₑ. At the edge's own wavevector, the next band lies 0.41 eV higher. Among the states within 0.1 eV of the edge, that vertical distance falls to about 0.27 eV.", "With spin–orbit coupling the conduction bottom is at Γ, so the electrons' masses may differ from these.", "The gap of these bands, 1.00 eV, is well under HSE06's with spin–orbit coupling, 1.90, so their edges may be other states than the real ones, or have other shapes.", "The remaining notes are on the crystal's structure and ground state.", "At its size, the gap in r²SCAN+rVV10 is typically 20 to 40% too narrow, by our tests, and can be under half the real one."], "on_the_method": {"known_error": "We have no test on bands as narrow as its electrons', whose masses depend strongly on the functional, and whose real carriers often hop as small polarons."}}, "run_times": {"this_property": ["r²SCAN+rVV10 single point with band energies, 5 runs (11 atoms, 24 k-points): from 11 s (bands at 55 k-points) to 35 s (bands at 320 k-points) on 16 vCPUs (AMD EPYC), summing to 1.9 min.", "r²SCAN+rVV10 single point with band energies (11 atoms, 24 k-points, bands at 1 k-point): 11 s on 4 vCPUs (AMD EPYC).", "BoltzTraP2, band interpolation and Boltzmann transport (11 atoms, 7 bands, 390 irreducible k-points): 5 s on 4 vCPUs (Intel Xeon).", "Together these used 31 vCPU-minutes."]}}